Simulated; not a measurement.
{"formula": "HfZrB4", "space_group": "P6/mmm", "property": "electric field gradients and quadrupole couplings", "method": {"name": "r²SCAN", "program": "dft", "known_error": "In our tests on 74 crystals, 83 quadrupole couplings of various elements lay typically 10% from the measured ones, and within 25% four times in five, though small ones can be far off."}, "notes": ["The gradients are for atoms at rest. Vzz is the tensor's principal value of largest size. A coupling is the size of eQVzz/h, for the isotope's tabulated quadrupole moment Q (Stone, IAEA, INDC(NDS)-0833, 2021).", "Spin–orbit coupling is left out, which can move the gradients at and beside Hf. In our tests it moved some heavy elements' by next to nothing, and Bi's in Bi₂Se₃ by over half."], "caution": "Some of these results are doubtful; see the notes after them.", "structure": {"cell": {"a": 3.152, "c": 7.03}, "sites": [["Hf", "1a", 0, 0, 0], ["Zr", "1b", 0, 0, 0.5], ["B", "4h", "1/3", "2/3", 0.246]], "relaxed_in": "r²SCAN", "starting_structure": "a calculated one from the Open Quantum Materials Database"}, "values": {"sites": {"Hf": {"Vzz_1e21_V_per_m2": 10.5, "asymmetry": 0.0, "isotope": "177Hf", "quadrupole_coupling_size_MHz": 855, "highest_NQR_line_MHz": 183}, "Zr": {"Vzz_1e21_V_per_m2": 4.13, "asymmetry": 0.0, "isotope": "91Zr", "quadrupole_coupling_size_MHz": 17.6, "highest_NQR_line_MHz": 5.27}, "B": {"Vzz_1e21_V_per_m2": 0.08, "asymmetry": 0.0, "Vzz_axis": "along c", "isotope": "11B", "quadrupole_coupling_size_MHz": 0.075, "highest_NQR_line_MHz": 0.037}}}, "ground_state": {"method": "r²SCAN", "program": "dft", "energy_above_hull_meV_per_atom": 0, "magnetic_order": "none"}, "notes_on_the_results": {"notes": ["By Löwdin's projections, B's p orbital along the axis of Vzz holds 0.92 electrons, and the two across it 0.85 each on average. These counts move charge from anions to cations, so they compare only between sites with like neighbours, and to about 0.03 electron. In our tests an imbalance of under 0.2 electron followed the gradient poorly.", "At Hf and Zr, a coarser mesh of k-points may change the gradient by up to a quarter, or by 0.04 × 10²¹ V/m² where it is small."]}, "run_times": {"this_property": ["r²SCAN single point with electric field gradients, 2 runs (6 atoms): 10 s (3,600 k-points) and 38 s (8,112 k-points) on 4 vCPUs (AMD EPYC).", "r²SCAN single point (6 atoms, 1,792 k-points): 7 s on 4 vCPUs (AMD EPYC).", "Together these used 3.7 vCPU-minutes."]}}